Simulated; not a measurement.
{"step": "N2H4* → NH2NH* + H*", "covered_by": "Cl*, 6 in the cell, or 5.9 a nm²", "face": "Ru(0001)", "about": "Part of a network of reactions for the thermal atomic layer deposition of Ru on itself. The slab was cut from the crystal at rev-vdW-DF2's lattice (a = 2.711, c = 4.276 Å), and is 6.4 Å thick, with its lowest 50% of atoms held. In rev-vdW-DF2's tests of this slab with Cl, CO and an adatom, a finer k-mesh than the energies' moved an energy of adsorption by up to 0.01 eV (0.5%), a wider cell (where the site was the same) by 0.01 eV (0.6%), and more held layers by 0.07 eV (3.3%), where the percentages are of those energies' mean size.", "method": "Plane-wave PAW DFT in our DFT code. rev-vdW-DF2 made the structures and vibrations, from starts that learned potentials proposed, and r²SCAN+rVV10, optB88-vdW and RPBE are single points on those structures. optB88-vdW is close kin to rev-vdW-DF2, so their agreement shows little. RPBE has no dispersion, so it binds large fragments too weakly, to the slab and to each other. A star marks what is adsorbed. Energies are electronic, with no zero-point energy unless they say so. PET-MAD ran with D3 dispersion. The slab is Ru64, with its lowest 32 atoms held, in a cell of 1.02 nm² by 22.5 Å, with a dipole correction. Its k-mesh is 2×2 shifted for structures and 3×3 shifted for energies, which are extrapolated from a Gaussian smearing of 0.2 eV. Each energy had a search for lower electronic states. rev-vdW-DF2's also tested for a magnet, and the other methods have spin only where it found one. In a bond or a structure the slab's atoms are marked (s) and the layer's (l), and z is from the slab's highest atom under the layer alone. Atoms count as bonded within 1.22 times the sum of their covalent radii plus 0.1 Å, and hollows of different stacking aren't told apart. Wavenumbers are with the slab held still, so by the reduced mass the stretch of a bond to one of its atoms is too low, by up to about half where that atom is much the lighter. The layer is held still too, so the stretch of a heavy atom's bond to one of its light atoms can be several times too low. The layer's copies are spectators, and whatever the equation names is added to them. Every structure has that same count, which stay whole on the slab but are arranged anew, and its energy is taken against the layer alone, as its own search arranged it, which needn't be the lowest way. What is added can squeeze the spectators into the rest of a small cell, which can cost more than on a wide face at this coverage. Only a metal atom that is added, bare or in a complex, may bond to spectators, and not if one of its ligands is their like. Any other bond to one counts as another species, and so as another step. Whether such a layer would form, or last at a process's temperature, isn't tested here. Each reactant and product is at its lowest found, in a cell of its own with the whole layer.", "the_layer_alone_in_rev-vdW-DF2": {"copies_by_their_bonds": {"Cl to 3 Ru": 4, "Cl to 2 Ru": 2}}, "search": "The learned potential PET-MAD began 18 scans and 40 guesses with the bonds half made, tried tops in 64 further arrangements of the spectators, and refined the lowest. DFT tried 3 of its lowest paths, and a lower one may exist. Moves between sites, of the spectators too, are taken to be faster than the step.", "known_errors": ["Against 15 barriers of small molecules on Ru, Rh, Ir and NiAl, derived from measurements (three are those of functionals that match molecular beams, one of them RPBE), the mean absolute error was 0.41 eV (46% of the mean size) in rev-vdW-DF2, 0.50 (55%) in r²SCAN+rVV10, 0.35 (39%) in optB88-vdW and 0.16 (18%) in RPBE. On average rev-vdW-DF2 put the 7 from the gas 0.56 eV (77%) too low, the 5 splittings on the surface 0.29 eV (31%) too low and the 3 recombinations 0.28 eV (22%) too high. In rev-vdW-DF2, 29 differences between them of over 0.2 eV (0.87 on average) were 58% off, and 86% had the right sign. So rev-vdW-DF2 missed our pass mark (0.2 eV and 25%, with differences under 50% off and 85% right in sign). RPBE met it. Trends between faces are barely tested. No measured case had a halogen, a precursor or a large ligand, or was on Mo or a silicide.", "That check is of clean faces. Among spectators only two values were checked, water's binding among O on Ru and CO's barrier to burning among O on Rh (with 0.44 of a layer, against the measured 0.5), and the mean absolute error was 0.18 eV (20% of the mean size) in rev-vdW-DF2, 0.33 (37%) in r²SCAN+rVV10, 0.18 (21%) in optB88-vdW and 0.27 (30%) in RPBE. These are too few for a pass.", "A lower arrangement may exist. A fragment that is no step's reactant has seldom had such a start.", "Of 161 random states and tops on covered faces, a search twice as long from another seed found one lower by over 0.1 eV for 29 (18%), by 1.12 eV at most, and only a higher one for 25. It found one for 1 of the 2 that had none.", "In 14 random cases with no spin in the narrower cells, VASP's r²SCAN+rVV10 gave the saddles' heights over their two ends within 0.008 eV of this program's on average (1.0% of their mean size), and 0.04 eV at worst."], "outcome": "The top is a saddle that was converged on DFT's forces, with a negative curvature along its mode. DFT relaxations from its two sides gave the structures before and after it. Those could stop at 0.05 eV/Å, so either may be a shelf and no true minimum.", "top_above_the_reactants_eV": {"covered": {"rev-vdW-DF2": 1.19, "r²SCAN+rVV10": 1.28, "optB88-vdW": 1.27, "RPBE": 1.31, "range": "0.12 eV, 10% of their mean size (0.09 eV without RPBE)"}, "clean": {"rev-vdW-DF2": 0.86, "r²SCAN+rVV10": 0.93, "optB88-vdW": 0.9, "RPBE": 0.92}}, "top_above_the_free_molecule_eV": {"covered": {"rev-vdW-DF2": -0.64, "r²SCAN+rVV10": -0.76, "optB88-vdW": -0.63, "RPBE": 0.43, "range": "1.19 eV, 193% of their mean size (0.13 eV without RPBE)", "signs": "differ, but only by RPBE's"}, "clean": {"rev-vdW-DF2": -0.87, "r²SCAN+rVV10": -0.98, "optB88-vdW": -0.78, "RPBE": 0.13}}, "top_above_the_products_eV": {"covered": {"rev-vdW-DF2": 1.21, "r²SCAN+rVV10": 1.28, "optB88-vdW": 1.21, "RPBE": 1.17, "range": "0.11 eV, 9% of their mean size (0.07 eV without RPBE)"}, "clean": {"rev-vdW-DF2": 1.6, "r²SCAN+rVV10": 1.74, "optB88-vdW": 1.58, "RPBE": 1.53}}, "reaction_energy_eV": {"covered": {"rev-vdW-DF2": -0.02, "r²SCAN+rVV10": 0.0, "optB88-vdW": 0.06, "RPBE": 0.14, "range": "0.16 eV, of values near zero (0.08 eV without RPBE)", "signs": "too near zero to tell"}, "clean": {"rev-vdW-DF2": -0.74, "r²SCAN+rVV10": -0.81, "optB88-vdW": -0.68, "RPBE": -0.61}}, "rise_of_the_top_from_the_clean_face_eV": {"rev-vdW-DF2": 0.23, "r²SCAN+rVV10": 0.23, "optB88-vdW": 0.14, "RPBE": 0.29, "range": "0.15 eV, 67% of their mean size (0.09 eV without RPBE)", "signs": "agree"}, "rates": {"about": "By transition-state theory, at kT/h over the highest in free energy of the top and the two sides, with no tunnelling, diffusion or count of equivalent paths. Where two fragments meet, a constant is per site, and is to be multiplied by both coverages. The adsorbate's atoms vibrate harmonically on a rigid slab, with imaginary modes and those under 50 cm⁻¹ raised to that, which understates the entropy of what is loosely bound. They leave out the layer's own vibrations and the entropy of its arrangements.", "°C": [200, 300, 400], "forward": {"rev-vdW-DF2_zero_point_change_to_the_top_eV": -0.26, "rev-vdW-DF2_prefactor_over_the_top_at_300_°C_per_s": "1.3e+13", "log10_rate_constant_per_s": {"rev-vdW-DF2": [3.1, 5.0, 6.3], "r²SCAN+rVV10": [2.2, 4.2, 5.6], "optB88-vdW": [2.2, 4.2, 5.6], "RPBE": [1.8, 3.9, 5.3], "range": [1.3, 1.1, 1.0], "range_without_RPBE": [0.9, 0.8, 0.7]}}, "backward": {"rev-vdW-DF2_zero_point_change_to_the_top_eV": -0.11, "rev-vdW-DF2_prefactor_over_the_top_at_300_°C_per_s": "3.8e+13", "log10_rate_constant_per_s": {"rev-vdW-DF2": [1.7, 3.9, 5.4], "r²SCAN+rVV10": [0.9, 3.2, 4.9], "optB88-vdW": [1.7, 3.9, 5.4], "RPBE": [2.1, 4.2, 5.7], "range": [1.2, 1.0, 0.8], "range_without_RPBE": [0.8, 0.7, 0.5]}}, "from_the_gas": {"about": "Of an ideal gas that is trapped at every collision, and then either leaves or takes this step, on 15 sites a nm². It assumes a free way to where the path begins, which may be a ready hole in the layer, so the real chance may be orders of magnitude lower.", "collisions_per_site_and_s_at_10_Pa": [14000.0, 13000.0, 12000.0], "log10_chance_per_collision_if_the_way_in_is_free": {"rev-vdW-DF2": [0.0, 0.0, 0.0], "r²SCAN+rVV10": [0.0, 0.0, 0.0], "optB88-vdW": [0.0, 0.0, 0.0], "RPBE": [-7.3, -6.6, -6.2], "range": [7.3, 6.6, 6.2], "range_without_RPBE": [0.0, 0.0, 0.0]}}}, "in_rev-vdW-DF2": {"apart": {"N2H4*": "N to 1 Ru (×2)", "H*": "H to 3 Ru", "NH2NH*": "N to 2 Ru; N to 1 Ru"}, "along_the_path": {"before": {"eV_against_the_top_on_the_structures_mesh": -1.14, "parting_N1–H2_Å": 1.03, "bonded": "N to 1 Ru (×2)"}, "top": {"eV_against_the_top_on_the_structures_mesh": 0.0, "parting_N1–H2_Å": 1.52, "bonded": "N to 1 Ru (×2); H to 2 Ru"}, "after": {"eV_against_the_top_on_the_structures_mesh": -0.51, "parting_N1–H2_Å": 2.36, "bonded": "N to 1 Ru (×2); H to 3 Ru"}}, "at_the_top": {"bonds_to_the_slab_Å": {"N1–Ru(s)": [2.09], "H2–Ru(s)": [1.93, 1.97], "N4–Ru(s)": [2.21]}, "own_bonds_Å": {"N1–H3": 1.03, "N1–N4": 1.43, "N4–H5": 1.03, "N4–H6": 1.03}, "bader_charge_e": -0.11, "bader_charges_e": {"N1": -0.68, "H2": 0.08, "H3": 0.38, "N4": -0.68, "H5": 0.4, "H6": 0.39}, "work_function_eV": {"the_layer_alone": 5.26, "with_it": 4.8}, "wavenumbers_cm-1": "1205i 147 202 245 318 383 511 587 628 903 986 1071 1172 1287 1546 3249 3335 3352", "to_the_nearest_spectators_Å": ["H5–Cl(l) 2.66", "H5–Cl(l) 2.80", "H6–Cl(l) 3.02"], "structure_Å": "N1 0.00 0.00 1.99; H2 -0.93 0.94 1.24; H3 0.61 0.26 2.77; N4 -0.54 -1.33 2.09; H5 -1.42 -1.35 2.63; H6 0.14 -1.97 2.52; Ru(s) 0.47 0.34 -0.01; Ru(s) -2.32 0.39 0.01; Ru(s) -0.85 -1.95 0.00; Cl(l) -3.06 -3.36 2.08; Cl(l) -3.68 0.21 2.07; Cl(l) 3.13 -1.95 2.06"}}, "doubts": ["The barrier to getting through the layer from the gas has no estimate here, and may be what limits this step."], "run_times": ["a search for a fragment's layers with the learned potential PET-MAD (77 atoms): 969 s on 16 vCPUs (AMD EPYC).", "anneals by molecular dynamics, and relaxations with a learned potential, and not DFT (70 atoms): 92 s on one shared H100.", "relaxations with a learned potential, and not DFT (70 atoms): 1 s on one shared H100.", "rev-vdW-DF2 relaxation of a slab in our DFT code, 4 runs (70 atoms): 33 to 39 s each on 16 vCPUs (AMD EPYC).", "rev-vdW-DF2 single point on a slab in our DFT code, with a search for lower electronic states, 3 runs (70 to 76 atoms): 41 to 304 s each on 16 vCPUs (AMD EPYC, Intel Xeon).", "a search for a fragment's poses with the learned potential PET-MAD (70 atoms): 143 s on 16 vCPUs (AMD EPYC).", "a search for a step's saddles with the learned potential PET-MAD, 2 runs (70 to 76 atoms): 1,416 to 1,604 s each on 16 vCPUs (AMD EPYC, Intel Xeon).", "a search for a fragment's poses among spectators with the learned potential PET-MAD (76 atoms): 367 s on 16 vCPUs (Intel Xeon).", "rev-vdW-DF2 search for a saddle and its ends in our DFT code, with the learned potential PET-MAD choosing the steps (76 atoms): 704 s on 16 vCPUs (AMD EPYC).", "r²SCAN+rVV10 single point on a slab in our DFT code, with a search for lower electronic states, 2 runs (70 to 76 atoms): 159 to 173 s each on 16 vCPUs (Intel Xeon).", "optB88-vdW single point on a slab in our DFT code, with a search for lower electronic states, 2 runs (70 to 76 atoms): 43 to 44 s each on 16 vCPUs (AMD EPYC).", "RPBE single point on a slab in our DFT code, with a search for lower electronic states, 2 runs (70 to 76 atoms): 26 to 60 s each on 16 vCPUs (AMD EPYC).", "rev-vdW-DF2 force constants of an adsorbate by finite differences in our DFT code (76 atoms): 708 s on 16 vCPUs (Intel Xeon)."]}